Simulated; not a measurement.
{"material": "amorphous Si₀.₇Y₀.₃O₁.₈₅ on InGaAs₂", "family": "amorphous insulators on silicon, germanium and other cubic channels", "design": {"channel": "InGaAs2", "host": "Si", "guest": "Y", "share": 0.3, "nitrogen": 0}, "what": "one periodic stack of amorphous Si₀.₇Y₀.₃O₁.₈₅ and InGaAs₂(001), with two interfaces", "formula": "Ga24In24Y16As40O110Si37", "method": "A stack is periodic, with two abrupt interfaces on InGaAs₂(001), and has no native oxide, interlayer, hydrogen or fixed charge. Both of the channel's faces end in Ga and In. The insulator has just enough extra anions to take the electrons of the faces' cut bonds. The channel is an unstrained, ordered cell of eight atoms, and not a random alloy. The insulator was melted and quenched between the faces by the learned potential PET-MAD, with every mass set to 25 u, under restraints that keep the channel whole, its back bonds free of anions, the anions apart and the film unpolarised. Then r²SCAN relaxed it for up to about eight steps at one k-point, with the channel's inner planes held, and lined up the two sides by the potentials at their atoms. The insulator's edges are medians over 6 cells of the glass alone, which PET-MAD quenched and r²SCAN relaxed. They are from PBE0 with 1/ε∞ of exact exchange, in one snapshot of PET-MAD's zero-point and 300 K vibrations. The channel's edges are HSE06's at r²SCAN's lattice, with the valence edge raised as spin–orbit coupling raises r²SCAN's. The code is our DFT code, but for the channel's lattice and spin–orbit shift and the glass's ε∞, which are VASP's.", "check_against_measurements": {"summary": "This method failed its check, against internal photoemission from one group on 12 channels and photoemission from seven groups on silicon. Between channels, a change in the insulator's conduction edge over the channel's valence edge was 0.68 eV off (root mean square), where 0.5 was allowed and predicting no change gives 0.70. A change of insulator was 0.69 eV off for electrons, against 0.64, and 0.87 for holes, against 0.92. Without silica, both were about twice as far off as predicting no change. Against internal photoemission, the conduction edges of insulators other than silica lay 0.5 eV too low on silicon, on average, and 0.5 eV too high on germanium. Barriers for holes were 0.7 eV too high on average, and Al₂O₃'s and HfO₂'s on silicon 0.9 to 2.3 eV too high. Nine of the alloy channels weren't compared, SiGe among them. The channel's gap, which the barrier for electrons subtracts, is unchecked, as are the density, the permittivity and the bonds.", "properties": {}}, "caveats": ["The potential feels no long-range field, and it sets where the ions near the interface end up, and so the interface's dipole. Melting eight pairs again in r²SCAN moved their mean barriers by up to 0.7 eV, and the standard errors leave that out.", "A stack has a gap if r²SCAN gives it over 0.3 eV at its one k-point. The others are averaged in, and the mean is unsound if they are the majority.", "By our own rule, a cell is partly crystallised if its cations' strongest Bragg peak is over half a perfect crystal's. Glassy ones have 0.15 to 0.4 of it, and some lie between.", "The hybrid's gaps of these glasses can miss those of real films by about 2 eV either way. Silica's is 9.9 eV against a measured 8.9 (Afanas'ev and Stesmans, 2000)."], "this_stack": {"electron_barrier_ev": 3.722, "hole_barrier_ev": 3.567, "r2scan_gap_at_one_k_point_ev": 1.46}, "mean_of_all_stacks": {"electron_barrier_ev": 3.739, "hole_barrier_ev": 3.553, "percent_with_a_gap": 100.0}, "partly_crystallised": false, "strongest_bragg_peak_of_the_cations": 0.159, "mean_atom_of_the_channel_faces": {"bonds_to_insulator_anions": 2.125, "bonds_to_insulator_cations": 0.062, "bonds_along_the_face": 0.0, "share_with_under_four_bonds": 0.062}, "largest_force_left_ev_angstrom": 0.093, "quench_ps": 13.8, "structure_from_learned_potential": {"lattice_angstrom": [[11.782, 0.0, 0.0], [0.0, 11.782, 0.0], [0.0, 0.0, 33.752]], "sites_fractional": [["Ga", 0.0219, 0.0546, 0.4374], ["In", 0.2744, 0.2302, 0.4421], ["Ga", 0.0375, 0.5006, 0.4289], ["In", 0.2463, 0.7646, 0.4217], ["Ga", 0.4992, 0.9852, 0.4318], ["In", 0.7594, 0.2772, 0.447], ["Ga", 0.475, 0.486, 0.436], ["In", 0.7741, 0.7603, 0.4397], ["As", 0.1448, 0.3656, 0.3891], ["As", 0.3935, 0.1216, 0.3902], ["As", 0.1044, 0.8972, 0.39], ["As", 0.3908, 0.6274, 0.3905], ["As", 0.6147, 0.377, 0.3967], ["As", 0.881, 0.1479, 0.3958], ["As", 0.6263, 0.8668, 0.3924], ["As", 0.8947, 0.624, 0.3949], ["Ga", 0.0066, 0.2605, 0.3497], ["In", 0.2529, 0.0037, 0.347], ["Ga", 0.999, 0.7528, 0.3489], ["In", 0.2559, 0.5045, 0.3469], ["Ga", 0.5041, 0.2516, 0.3488], ["In", 0.7534, 0.0043, 0.3516], ["Ga", 0.507, 0.7548, 0.3484], ["In", 0.7527, 0.504, 0.3508], ["As", 0.1151, 0.125, 0.3054], ["As", 0.385, 0.375, 0.3054], ["As", 0.1151, 0.625, 0.3054], ["As", 0.385, 0.875, 0.3054], ["As", 0.6151, 0.125, 0.3054], ["As", 0.885, 0.375, 0.3054], ["As", 0.6151, 0.625, 0.3054], ["As", 0.885, 0.875, 0.3054], ["Ga", 0.0, 0.0, 0.2618], ["In", 0.25, 0.25, 0.2618], ["Ga", 0.0, 0.5, 0.2618], ["In", 0.25, 0.75, 0.2618], ["Ga", 0.5, 0.0, 0.2618], ["In", 0.75, 0.25, 0.2618], ["Ga", 0.5, 0.5, 0.2618], ["In", 0.75, 0.75, 0.2618], ["As", 0.1151, 0.375, 0.2182], ["As", 0.385, 0.125, 0.2182], ["As", 0.1151, 0.875, 0.2182], ["As", 0.385, 0.625, 0.2182], ["As", 0.6151, 0.375, 0.2182], ["As", 0.885, 0.125, 0.2182], ["As", 0.6151, 0.875, 0.2182], ["As", 0.885, 0.625, 0.2182], ["Ga", 0.0, 0.25, 0.1745], ["In", 0.25, 0.0, 0.1745], ["Ga", 0.0, 0.75, 0.1745], ["In", 0.25, 0.5, 0.1745], ["Ga", 0.5, 0.25, 0.1745], ["In", 0.75, 0.0, 0.1745], ["Ga", 0.5, 0.75, 0.1745], ["In", 0.75, 0.5, 0.1745], ["As", 0.1151, 0.125, 0.1309], ["As", 0.385, 0.375, 0.1309], ["As", 0.1151, 0.625, 0.1309], ["As", 0.385, 0.875, 0.1309], ["As", 0.6151, 0.125, 0.1309], ["As", 0.885, 0.375, 0.1309], ["As", 0.6151, 0.625, 0.1309], ["As", 0.885, 0.875, 0.1309], ["Ga", 0.9966, 0.0027, 0.0879], ["In", 0.2412, 0.2615, 0.0863], ["Ga", 0.9921, 0.5095, 0.0875], ["In", 0.2474, 0.7542, 0.0864], ["Ga", 0.4966, 0.0015, 0.0871], ["In", 0.7452, 0.2556, 0.0868], ["Ga", 0.4969, 0.5018, 0.0899], ["In", 0.7369, 0.7657, 0.0886], ["As", 0.1042, 0.3902, 0.0421], ["As", 0.3857, 0.1329, 0.0437], ["As", 0.1058, 0.8766, 0.0418], ["As", 0.3929, 0.6291, 0.0467], ["As", 0.6048, 0.3813, 0.0444], ["As", 0.8834, 0.1307, 0.0442], ["As", 0.6084, 0.8856, 0.0401], ["As", 0.8791, 0.6471, 0.0492], ["Ga", 0.0107, 0.2426, 0.0011], ["In", 0.2151, 0.0407, 0.0093], ["Ga", 0.9635, 0.7737, 0.9989], ["In", 0.262, 0.5017, 0.0044], ["Ga", 0.4655, 0.2835, 0.0007], ["In", 0.7537, 0.0062, 0.9992], ["Ga", 0.5258, 0.7284, 0.9998], ["In", 0.7349, 0.5283, 0.0097], ["O", 0.877, 0.25, 0.5974], ["O", 0.0737, 0.4825, 0.6139], ["O", 0.2583, 0.7617, 0.4883], ["O", 0.6279, 0.5161, 0.782], ["O", 0.2271, 0.3146, 0.8927], ["Si", 0.6046, 0.961, 0.7364], ["O", 0.8783, 0.7474, 0.7221], ["O", 0.3301, 0.1391, 0.7457], ["O", 0.4875, 0.5963, 0.9086], ["O", 0.1183, 0.1474, 0.9761], ["O", 0.6973, 0.9879, 0.7713], ["O", 0.2916, 0.7237, 0.8995], ["O", 0.9182, 0.7723, 0.4919], ["Y", 0.8341, 0.1602, 0.5414], ["Si", 0.7685, 0.9925, 0.8118], ["O", 0.8804, 0.4664, 0.9845], ["O", 0.7904, 0.3625, 0.7828], ["O", 0.3985, 0.3725, 0.5318], ["O", 0.519, 0.3358, 0.8744], ["Y", 0.1666, 0.3702, 0.8309], ["O", 0.7382, 0.6906, 0.7788], ["Si", 0.9533, 0.6818, 0.5272], ["O", 0.9871, 0.9094, 0.757], ["O", 0.9345, 0.0801, 0.8889], ["Si", 0.3593, 0.0104, 0.7332], ["Si", 0.4052, 0.3795, 0.628], ["O", 0.7798, 0.2421, 0.864], ["O", 0.3614, 0.9918, 0.6856], ["O", 0.477, 0.9681, 0.7567], ["Y", 0.1843, 0.8895, 0.8756], ["Y", 0.6783, 0.6562, 0.9087], ["Y", 0.3561, 0.326, 0.7463], ["O", 0.1891, 0.3888, 0.7598], ["Si", 0.1853, 0.6437, 0.4972], ["O", 0.7275, 0.4211, 0.5795], ["O", 0.9813, 0.3552, 0.7354], ["Y", 0.66, 0.2308, 0.9151], ["O", 0.7079, 0.5547, 0.8491], ["O", 0.2735, 0.5488, 0.5118], ["O", 0.8638, 0.7237, 0.9063], ["O", 0.8965, 0.9368, 0.6839], ["Y", 0.6593, 0.556, 0.6108], ["O", 0.4213, 0.7583, 0.9612], ["Y", 0.5795, 0.4022, 0.5387], ["O", 0.3287, 0.1504, 0.4929], ["Si", 0.2729, 0.993, 0.6482], ["Y", 0.9176, 0.4413, 0.5797], ["O", 0.6881, 0.982, 0.8515], ["Si", 0.9999, 0.7308, 0.9146], ["O", 0.4742, 0.1223, 0.5542], ["O", 0.9783, 0.2581, 0.5234], ["O", 0.1785, 0.3519, 0.4986], ["Si", 0.8887, 0.4059, 0.9424], ["O", 0.3904, 0.874, 0.4475], ["Si", 0.2164, 0.6525, 0.8645], ["O", 0.2201, 0.8686, 0.6397], ["O", 0.9118, 0.5536, 0.5281], ["O", 0.5976, 0.5993, 0.5506], ["O", 0.6543, 0.8486, 0.9116], ["O", 0.4214, 0.1605, 0.845], ["O", 0.7582, 0.387, 0.9253], ["O", 0.0859, 0.6796, 0.8802], ["O", 0.6136, 0.5397, 0.6783], ["Si", 0.6536, 0.3829, 0.774], ["O", 0.9807, 0.4441, 0.8095], ["O", 0.9759, 0.1914, 0.6644], ["O", 0.6226, 0.3581, 0.7274], ["O", 0.4506, 0.4982, 0.7285], ["O", 0.8671, 0.8814, 0.9772], ["Y", 0.3891, 0.834, 0.8037], ["Si", 0.9707, 0.8499, 0.8009], ["Y", 0.5849, 0.659, 0.7337], ["O", 0.7344, 0.0762, 0.9438], ["O", 0.6433, 0.6468, 0.9761], ["Si", 0.4251, 0.0717, 0.5112], ["Si", 0.3034, 0.416, 0.5029], ["O", 0.6868, 0.9682, 0.649], ["O", 0.2724, 0.9201, 0.7531], ["O", 0.2351, 0.0714, 0.8914], ["Si", 0.0945, 0.1569, 0.6856], ["O", 0.9096, 0.7534, 0.5648], ["Si", 0.1684, 0.5143, 0.6457], ["Si", 0.9647, 0.8526, 0.7132], ["O", 0.8478, 0.9869, 0.5256], ["O", 0.5295, 0.0519, 0.4798], ["O", 0.8316, 0.9245, 0.4494], ["Y", 0.3792, 0.3955, 0.9175], ["Si", 0.8665, 0.672, 0.7619], ["Si", 0.4344, 0.135, 0.6004], ["O", 0.9512, 0.4666, 0.9057], ["O", 0.5442, 0.5285, 0.4831], ["O", 0.0294, 0.97, 0.4815], ["O", 0.2421, 0.7448, 0.8297], ["O", 0.5251, 0.6931, 0.7946], ["O", 0.8475, 0.8813, 0.8184], ["Si", 0.8181, 0.9347, 0.6439], ["O", 0.3464, 0.0336, 0.6104], ["Si", 0.9008, 0.7194, 0.6105], ["Y", 0.8441, 0.4211, 0.8573], ["O", 0.0866, 0.8085, 0.6978], ["Si", 0.3801, 0.8323, 0.4937], ["O", 0.9629, 0.7134, 0.7936], ["O", 0.6122, 0.8348, 0.7194], ["Si", 0.6479, 0.6388, 0.8147], ["Y", 0.8383, 0.9297, 0.9139], ["Si", 0.8931, 0.1679, 0.855], ["Si", 0.8705, 0.1697, 0.6355], ["Si", 0.2936, 0.1074, 0.8483], ["O", 0.0267, 0.869, 0.9104], ["Si", 0.9046, 0.9158, 0.4902], ["O", 0.8776, 0.5426, 0.7486], ["O", 0.3518, 0.4007, 0.4562], ["O", 0.0687, 0.9116, 0.8251], ["O", 0.5446, 0.1294, 0.6298], ["O", 0.6013, 0.0717, 0.7067], ["Si", 0.5409, 0.4386, 0.6989], ["Y", 0.147, 0.0372, 0.7791], ["Si", 0.4714, 0.2883, 0.833], ["O", 0.2022, 0.6498, 0.6509], ["Y", 0.0971, 0.197, 0.9106], ["O", 0.3748, 0.2561, 0.6094], ["Si", 0.1103, 0.3811, 0.7202], ["O", 0.376, 0.9419, 0.5219], ["O", 0.8072, 0.8067, 0.6284], ["O", 0.4647, 0.3507, 0.6725], ["O", 0.6837, 0.7075, 0.4866], ["O", 0.481, 0.8865, 0.8556], ["Si", 0.5775, 0.6499, 0.5065], ["O", 0.1705, 0.0818, 0.6555], ["O", 0.9586, 0.2849, 0.9511], ["O", 0.5158, 0.269, 0.9506], ["O", 0.1631, 0.2765, 0.6942], ["O", 0.8488, 0.5941, 0.6163], ["O", 0.7485, 0.1802, 0.659], ["O", 0.0927, 0.6784, 0.5292], ["O", 0.3379, 0.3565, 0.983], ["O", 0.2894, 0.982, 0.8278], ["O", 0.9966, 0.2601, 0.854], ["O", 0.7166, 0.2717, 0.5051], ["O", 0.0209, 0.7534, 0.6293], ["Si", 0.054, 0.2967, 0.4864], ["O", 0.2002, 0.1781, 0.8223], ["O", 0.1331, 0.6132, 0.4535], ["O", 0.1236, 0.4888, 0.6916], ["Si", 0.1359, 0.7684, 0.6543], ["O", 0.0339, 0.6939, 0.9594], ["O", 0.5035, 0.443, 0.6035], ["Si", 0.3831, 0.6613, 0.9301], ["O", 0.976, 0.3884, 0.4617], ["O", 0.576, 0.2933, 0.7995], ["Si", 0.641, 0.0927, 0.6611], ["O", 0.8561, 0.0988, 0.8142], ["O", 0.0964, 0.1894, 0.4574], ["O", 0.2445, 0.5242, 0.8571], ["O", 0.2909, 0.4507, 0.6375], ["Si", 0.9121, 0.4233, 0.7691], ["O", 0.3056, 0.557, 0.9478], ["O", 0.4707, 0.7387, 0.507], ["O", 0.0744, 0.0977, 0.7269], ["O", 0.367, 0.3506, 0.8103], ["O", 0.8716, 0.0381, 0.6169], ["Si", 0.6098, 0.8698, 0.8666], ["O", 0.657, 0.7492, 0.848]]}, "structure_after_r2scan": {"lattice_angstrom": [[11.782, 0.0, 0.0], [0.0, 11.782, 0.0], [0.0, 0.0, 33.752]], "sites_fractional": [["Ga", 0.0182, 0.0457, 0.4368], ["In", 0.2722, 0.2199, 0.4444], ["Ga", 0.0337, 0.494, 0.4281], ["In", 0.2459, 0.7587, 0.4224], ["Ga", 0.4987, 0.9751, 0.432], ["In", 0.7734, 0.2855, 0.4454], ["Ga", 0.4706, 0.4766, 0.4361], ["In", 0.7673, 0.7514, 0.4394], ["As", 0.1445, 0.3587, 0.3899], ["As", 0.3943, 0.1174, 0.3915], ["As", 0.104, 0.8921, 0.3907], ["As", 0.3894, 0.6224, 0.391], ["As", 0.6145, 0.3722, 0.3967], ["As", 0.8812, 0.1451, 0.395], ["As", 0.6244, 0.8606, 0.3916], ["As", 0.8933, 0.6199, 0.3946], ["Ga", 0.0056, 0.2577, 0.3495], ["In", 0.252, 0.0022, 0.3478], ["Ga", 0.9977, 0.7502, 0.349], ["In", 0.2527, 0.5008, 0.3474], ["Ga", 0.5029, 0.2491, 0.3491], ["In", 0.7522, 0.0024, 0.3521], ["Ga", 0.5034, 0.7513, 0.348], ["In", 0.7497, 0.5009, 0.3508], ["As", 0.1151, 0.125, 0.3054], ["As", 0.385, 0.375, 0.3054], ["As", 0.1151, 0.625, 0.3054], ["As", 0.385, 0.875, 0.3054], ["As", 0.6151, 0.125, 0.3054], ["As", 0.885, 0.375, 0.3054], ["As", 0.6151, 0.625, 0.3054], ["As", 0.885, 0.875, 0.3054], ["Ga", 0.0, 0.0, 0.2618], ["In", 0.25, 0.25, 0.2618], ["Ga", 0.0, 0.5, 0.2618], ["In", 0.25, 0.75, 0.2618], ["Ga", 0.5, 0.0, 0.2618], ["In", 0.75, 0.25, 0.2618], ["Ga", 0.5, 0.5, 0.2618], ["In", 0.75, 0.75, 0.2618], ["As", 0.1151, 0.375, 0.2182], ["As", 0.385, 0.125, 0.2182], ["As", 0.1151, 0.875, 0.2182], ["As", 0.385, 0.625, 0.2182], ["As", 0.6151, 0.375, 0.2182], ["As", 0.885, 0.125, 0.2182], ["As", 0.6151, 0.875, 0.2182], ["As", 0.885, 0.625, 0.2182], ["Ga", 0.0, 0.25, 0.1745], ["In", 0.25, 0.0, 0.1745], ["Ga", 0.0, 0.75, 0.1745], ["In", 0.25, 0.5, 0.1745], ["Ga", 0.5, 0.25, 0.1745], ["In", 0.75, 0.0, 0.1745], ["Ga", 0.5, 0.75, 0.1745], ["In", 0.75, 0.5, 0.1745], ["As", 0.1151, 0.125, 0.1309], ["As", 0.385, 0.375, 0.1309], ["As", 0.1151, 0.625, 0.1309], ["As", 0.385, 0.875, 0.1309], ["As", 0.6151, 0.125, 0.1309], ["As", 0.885, 0.375, 0.1309], ["As", 0.6151, 0.625, 0.1309], ["As", 0.885, 0.875, 0.1309], ["Ga", 0.9977, 0.0006, 0.0875], ["In", 0.2434, 0.2587, 0.0861], ["Ga", 0.9955, 0.5042, 0.0877], ["In", 0.2504, 0.7507, 0.0862], ["Ga", 0.4988, 0.9979, 0.0872], ["In", 0.7465, 0.2535, 0.0864], ["Ga", 0.4995, 0.4987, 0.089], ["In", 0.7391, 0.763, 0.0883], ["As", 0.1064, 0.3857, 0.0411], ["As", 0.386, 0.1262, 0.0442], ["As", 0.1048, 0.8694, 0.0421], ["As", 0.3951, 0.6257, 0.0456], ["As", 0.604, 0.3747, 0.0429], ["As", 0.8847, 0.1275, 0.0437], ["As", 0.6075, 0.879, 0.0395], ["As", 0.8807, 0.6393, 0.0498], ["Ga", 0.0139, 0.2362, 0.0006], ["In", 0.2171, 0.0314, 0.0098], ["Ga", 0.9631, 0.7638, 0.9993], ["In", 0.2676, 0.4936, 0.003], ["Ga", 0.4631, 0.2722, 0.9997], ["In", 0.7556, 0.9989, 0.9996], ["Ga", 0.5295, 0.72, 0.9977], ["In", 0.7376, 0.5215, 0.0097], ["O", 0.8774, 0.2179, 0.5957], ["O", 0.0766, 0.4531, 0.6078], ["O", 0.2572, 0.7508, 0.4886], ["O", 0.6246, 0.4874, 0.7813], ["O", 0.2216, 0.2873, 0.8909], ["Si", 0.6067, 0.9342, 0.7355], ["O", 0.8799, 0.7151, 0.7209], ["O", 0.3276, 0.1076, 0.7438], ["O", 0.4983, 0.5938, 0.9044], ["O", 0.1189, 0.1368, 0.9764], ["O", 0.6993, 0.9664, 0.7696], ["O", 0.2943, 0.7031, 0.898], ["O", 0.9112, 0.7645, 0.491], ["Y", 0.8208, 0.1517, 0.5382], ["Si", 0.7733, 0.9665, 0.8095], ["O", 0.876, 0.4558, 0.9817], ["O", 0.7856, 0.3312, 0.7806], ["O", 0.3886, 0.3603, 0.5321], ["O", 0.5078, 0.3157, 0.8726], ["Y", 0.1621, 0.3445, 0.8295], ["O", 0.7373, 0.6598, 0.7769], ["Si", 0.9455, 0.6707, 0.5253], ["O", 1.0, 0.8701, 0.7552], ["O", 0.9322, 0.0572, 0.8885], ["Si", 0.361, 0.9791, 0.7324], ["Si", 0.4052, 0.3497, 0.6267], ["O", 0.775, 0.2148, 0.8622], ["O", 0.3669, 0.955, 0.6851], ["O", 0.4795, 0.9419, 0.7559], ["Y", 0.182, 0.8642, 0.8753], ["Y", 0.6837, 0.6355, 0.9072], ["Y", 0.3472, 0.2961, 0.7435], ["O", 0.1837, 0.3686, 0.7572], ["Si", 0.1786, 0.6365, 0.4979], ["O", 0.7288, 0.3923, 0.5757], ["O", 0.9775, 0.3227, 0.7328], ["Y", 0.6546, 0.2101, 0.9139], ["O", 0.7087, 0.5293, 0.8479], ["O", 0.2647, 0.5405, 0.5133], ["O", 0.8661, 0.7079, 0.9066], ["O", 0.8923, 0.9116, 0.6868], ["Y", 0.6639, 0.5238, 0.6101], ["O", 0.4236, 0.7459, 0.9593], ["Y", 0.5737, 0.3823, 0.5367], ["O", 0.3276, 0.1333, 0.4938], ["Si", 0.2816, 0.9602, 0.647], ["Y", 0.9206, 0.4146, 0.5739], ["O", 0.6952, 0.9561, 0.8496], ["Si", 0.0011, 0.7142, 0.9158], ["O", 0.4791, 0.104, 0.5539], ["O", 0.9678, 0.2578, 0.5225], ["O", 0.1694, 0.3466, 0.4979], ["Si", 0.8861, 0.3906, 0.9406], ["O", 0.3929, 0.8602, 0.4482], ["Si", 0.2161, 0.6288, 0.8646], ["O", 0.2267, 0.8371, 0.6372], ["O", 0.9147, 0.539, 0.5241], ["O", 0.5982, 0.5784, 0.5512], ["O", 0.657, 0.8268, 0.9095], ["O", 0.4147, 0.137, 0.8441], ["O", 0.7576, 0.3627, 0.9234], ["O", 0.0885, 0.6626, 0.8818], ["O", 0.6103, 0.5105, 0.6773], ["Si", 0.6487, 0.3541, 0.7729], ["O", 0.9768, 0.4128, 0.8067], ["O", 0.9884, 0.1631, 0.6607], ["O", 0.6181, 0.329, 0.7264], ["O", 0.4464, 0.4691, 0.7276], ["O", 0.8657, 0.8705, 0.978], ["Y", 0.3889, 0.806, 0.8036], ["Si", 0.9732, 0.8152, 0.7992], ["Y", 0.5802, 0.6317, 0.7324], ["O", 0.7312, 0.0597, 0.9429], ["O", 0.6461, 0.6363, 0.9749], ["Si", 0.426, 0.0553, 0.5115], ["Si", 0.2958, 0.4088, 0.5033], ["O", 0.6906, 0.9383, 0.6458], ["O", 0.275, 0.8883, 0.7526], ["O", 0.2297, 0.0474, 0.8903], ["Si", 0.1025, 0.1248, 0.6841], ["O", 0.8885, 0.7323, 0.563], ["Si", 0.1664, 0.4825, 0.6415], ["Si", 0.9653, 0.8204, 0.7116], ["O", 0.8347, 0.9777, 0.5243], ["O", 0.5303, 0.0376, 0.4802], ["O", 0.8256, 0.9158, 0.448], ["Y", 0.3704, 0.3701, 0.9163], ["Si", 0.8653, 0.6395, 0.7604], ["Si", 0.441, 0.1078, 0.6003], ["O", 0.9448, 0.4522, 0.9031], ["O", 0.5389, 0.5125, 0.4839], ["O", 0.0197, 0.9655, 0.482], ["O", 0.241, 0.7167, 0.8285], ["O", 0.5247, 0.6659, 0.7935], ["O", 0.8481, 0.8522, 0.8129], ["Si", 0.8231, 0.905, 0.6448], ["O", 0.3597, 0.0009, 0.6102], ["Si", 0.9025, 0.6911, 0.608], ["Y", 0.8424, 0.3943, 0.8555], ["O", 0.0803, 0.7765, 0.691], ["Si", 0.3816, 0.8169, 0.4944], ["O", 0.9617, 0.6783, 0.7926], ["O", 0.6139, 0.8072, 0.719], ["Si", 0.6475, 0.6117, 0.8135], ["Y", 0.836, 0.9102, 0.9146], ["Si", 0.8905, 0.1432, 0.8542], ["Si", 0.8798, 0.1366, 0.6336], ["Si", 0.2877, 0.0823, 0.8471], ["O", 0.0282, 0.8519, 0.9118], ["Si", 0.8958, 0.9081, 0.4894], ["O", 0.8741, 0.5105, 0.7461], ["O", 0.3454, 0.3937, 0.4567], ["O", 0.0669, 0.8794, 0.8245], ["O", 0.5538, 0.1068, 0.6286], ["O", 0.6051, 0.0417, 0.7045], ["Si", 0.537, 0.4099, 0.6982], ["Y", 0.1468, 0.0045, 0.7778], ["Si", 0.4633, 0.2644, 0.8313], ["O", 0.2009, 0.6173, 0.6483], ["Y", 0.0919, 0.1717, 0.9105], ["O", 0.3748, 0.2247, 0.6096], ["Si", 0.1061, 0.3521, 0.7177], ["O", 0.3778, 0.926, 0.5226], ["O", 0.8189, 0.7737, 0.6327], ["O", 0.4604, 0.3225, 0.6718], ["O", 0.6816, 0.688, 0.4861], ["O", 0.4856, 0.8645, 0.8531], ["Si", 0.5764, 0.6318, 0.5075], ["O", 0.1827, 0.0525, 0.6544], ["O", 0.9608, 0.2735, 0.9502], ["O", 0.5106, 0.2539, 0.9493], ["O", 0.1684, 0.2449, 0.6954], ["O", 0.8538, 0.5642, 0.6132], ["O", 0.7594, 0.146, 0.6585], ["O", 0.0851, 0.6765, 0.529], ["O", 0.3323, 0.3412, 0.9828], ["O", 0.2868, 0.9561, 0.827], ["O", 0.9916, 0.2382, 0.8541], ["O", 0.7107, 0.2639, 0.5014], ["O", 0.0314, 0.7237, 0.6191], ["Si", 0.0468, 0.2891, 0.4853], ["O", 0.1937, 0.1505, 0.8203], ["O", 0.1278, 0.6046, 0.4542], ["O", 0.1139, 0.4527, 0.6859], ["Si", 0.1371, 0.7378, 0.6488], ["O", 0.033, 0.6785, 0.9609], ["O", 0.5061, 0.4112, 0.6027], ["Si", 0.3921, 0.6478, 0.9276], ["O", 0.9651, 0.3748, 0.4584], ["O", 0.57, 0.2667, 0.7988], ["Si", 0.6484, 0.063, 0.6595], ["O", 0.8622, 0.072, 0.813], ["O", 0.0923, 0.1802, 0.4583], ["O", 0.2387, 0.4984, 0.8585], ["O", 0.2896, 0.4198, 0.6347], ["Si", 0.9074, 0.3908, 0.7665], ["O", 0.3224, 0.5389, 0.946], ["O", 0.4698, 0.7215, 0.508], ["O", 0.0773, 0.0614, 0.7242], ["O", 0.3587, 0.3235, 0.8077], ["O", 0.8837, 0.003, 0.6178], ["Si", 0.614, 0.8458, 0.8643], ["O", 0.6608, 0.7252, 0.8457]]}, "definitions": "The barrier for holes is the channel's valence edge less the insulator's, and that for electrons is the insulator's conduction edge less the channel's. By our own rule, the glass's valence edge passes over one filled level for every 20 anions, which in oxides usually puts it 0.2 to 0.7 eV under the highest, and with nitrogen can put it further. Its conduction edge passes over up to as many empty levels that are spread over fewer than ten atoms.", "run_times": ["r²SCAN and HSE06 on the channel's crystal in our DFT code (8 atoms): 279 s on 16 vCPUs (AMD EPYC).", "melt, quench and vibrations of the glass with PET-MAD, 6 runs (114 atoms): 1,018 to 1,078 s each on 4 vCPUs (Intel Xeon).", "r²SCAN relaxation of the glass in our DFT code, 6 runs (114 atoms): 362 to 572 s each on 16 vCPUs (AMD EPYC, Intel Xeon).", "levels of the glass in our DFT code, once with HSE06 and twice with dielectric-dependent PBE0, 6 runs (114 atoms): 192 to 746 s each on 16 vCPUs (AMD EPYC, Intel Xeon).", "melt and quench of the insulator on the channel with PET-MAD, 10 runs (251 atoms): 561 to 1,678 s each on 16 vCPUs (AMD EPYC, Intel Xeon).", "r²SCAN relaxation of the stack in our DFT code, 10 runs (251 atoms): 242 to 694 s each on 16 vCPUs (AMD EPYC, Intel Xeon)."]}